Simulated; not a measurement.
{"formula": "Na2CuF5", "space_group": "Imm2", "property": "orbital make-up of the electronic states", "method": {"name": "r²SCAN, with Löwdin's projections of the states", "program": "our DFT code", "known_error": "In our tests on 61 crystals, our DFT code and VASP agreed within 0.05 eV on a centre and 1 point on a share nine times in ten, but another choice of orbitals often changes a share by 10 to 60% of itself, and typically moves a centre by 0.1 eV, or by 0.3 for an early metal's d and 0.7 for a metal's p."}, "notes": ["Our DFT code projects the states on free atoms' orbitals, made orthogonal by Löwdin's method, and our own script averages over energy, so counts and shares are approximate.", "A shell's centre is the mean energy of the middle 80% of its filled states, over all its element's atoms, and its marks are the means around their 10% and 90% points. Its count includes its share of the bonds, so a formally empty shell has one too.", "What a shell has below the lowest energy that is counted, as in the 2s bands of N, O and F, is left out, so its count can be short.", "Energies are from the valence-band top, and states are counted down to −12 eV. A shell may have gaps between its marks, so its centre is a mean and needn't be a level. Weight in a distant band can pull a mark far out, and the centre too.", "The shares of the highest filled and the lowest empty state are means over any states that are degenerate with them. Those within 0.3 eV can differ, since a flatter band nearby can outweigh that state.", "The rest of the states lies in shells that aren't named, such as most elements' outer s, or in no orbital, as between the atoms. Most metals' empty p shells aren't projected on, so their neighbours' counts and shares take in part of that weight.", "The remaining notes are on the crystal's structure and ground state.", "r²SCAN can choose the wrong magnetic order, or give one to a crystal that really has none."], "caution": "The crystal's structure or ground state is in some doubt; see the notes after the results.", "structure": {"cell": {"a": 3.787, "b": 8.217, "c": 7.525}, "sites": [["Na", "4d", 0, 0.2691, 0], ["Cu", "2a", 0, 0, 0.2956], ["F", "2a", 0, 0, 0.0496], ["F", "2a", 0, 0, 0.5433], ["F", "2b", 0, 0.5, 0.8053], ["F", "4d", 0, 0.2283, 0.3031]], "relaxed_in": "r²SCAN", "starting_structure": "a calculated one from the Alexandria database"}, "values": {"filled_shells": {"Cu 3d": {"electrons_per_atom": 8.7, "centre_eV": -3.52, "lower_mark_eV": -5.5, "upper_mark_eV": -1.1}, "F 2p": {"electrons_per_atom": 5.7, "centre_eV": -2.17, "lower_mark_eV": -4.7, "upper_mark_eV": -0.9}}, "shares_within_0.3_eV_of_the_valence_band_top_percent": {"F 2p": 70, "Cu 3d": 28, "the rest": 2}, "shares_within_0.3_eV_of_the_conduction_band_bottom_percent": {"Cu 3d": 59, "F 2p": 38, "the rest": 3}, "shares_of_the_highest_filled_state_percent": {"F 2p": 71, "Cu 3d": 27, "the rest": 1}, "shares_of_the_lowest_empty_state_percent": {"Cu 3d": 63, "F 2p": 34, "the rest": 4}}, "ground_state": {"method": "r²SCAN", "program": "our DFT code", "energy_above_hull_meV_per_atom": 60, "magnetic_order": "antiferromagnetic"}, "notes_on_the_results": {"notes": ["The remaining notes are on the crystal's structure and ground state.", "Started from a learned potential's guess instead, DFT relaxes the crystal into another form, with space group Immm and 14.41 Å³ per atom, which is 11 meV per atom lower, and which the energy above the hull doesn't count.", "Without a U, the gap in r²SCAN of a compound with moments on an open d shell can be several times too narrow."]}, "run_times": {"this_property": ["Our DFT code, r²SCAN single point with density of states (16 atoms, 100 k-points, 800-point k-mesh for the density of states, spin-polarised): 78 s on 16 vCPUs (Intel Xeon)."]}}